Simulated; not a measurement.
{"formula": "HfZrAu", "space_group": "P4/mmm", "property": "relaxed structure and formation energy", "method": {"name": "r²SCAN", "program": "our DFT code", "known_error": "On alloys and other crystals with few anions or none in our tests, it missed measured formation enthalpies by 0.05 eV per atom and volumes by 1.5% on average. Its competing phases and elements may have used any of our builds. Put on one zero, their energies agreed within 0.13 meV per atom in nine of ten, but about one magnetic run in fifty ended in another state."}, "notes": ["A learned potential took the relaxation's first steps, and DFT finished it. No distortion of lower symmetry was looked for, except any that an order of spins or orbitals brings, so the crystal may be unstable against one.", "The values with spin–orbit coupling rest on a further run, with no atom moved. All the others leave it out. In our tests on six compounds, our DFT code and VASP differed by 0.01 eV per atom on average in the coupling's effect on the formation energy.", "The hull is built from a list of measured and predicted phases of these elements, in the same method. Most of those were relaxed by a learned potential and then loosely by DFT, which in a few left the potential's cell as it was.", "In our tests the cohesive energies of 22 transition metals missed by 0.4 eV per atom on average, and a compound carries its elements' errors in proportion.", "The states at the Fermi level are averaged over about 0.1 eV.", "A label such as Au1 counts that element's sites, in the structure's order.", "The formation energy is relative to hcp Hf, ω-Zr (lower in r²SCAN than its usual form) and fcc Au."], "values": {"formation_energy_eV_per_atom": -0.457, "energy_above_hull_meV_per_atom": 5, "cohesive_energy_eV_per_atom": 5.62, "band_gap_eV": 0.0, "states_at_fermi_level_per_eV_per_atom": 0.37, "unenhanced_sommerfeld_coefficient_mJ_per_K2_per_mol_of_atoms": 0.88, "density_g_per_cm3": 12.47, "volume_Å3_per_atom": 20.72, "magnetic_order": "none", "formation_energy_with_spin_orbit_eV_per_atom": -0.476, "band_gap_with_spin_orbit_eV": 0.0, "states_at_fermi_level_with_spin_orbit_per_eV_per_atom": 0.35, "dimensions_of_bonding": 3, "is_polar": false, "nearest_neighbours_Å": {"Hf–Au": 2.96, "Zr–Au": 2.99}, "neighbours": {"Hf": "4 Au at 2.96 Å, 4 Zr at 3.11 Å and 5 Hf (4 at 3.26 and 1 at 3.72 Å)", "Zr": "4 Au at 2.99 Å, 4 Hf at 3.11 Å and 4 Zr at 3.26 Å [cuboctahedron]", "Au1": "8 Zr at 2.99 Å and 4 Au at 3.26 Å [cuboctahedron]", "Au2": "8 Hf at 2.96 Å and 4 Au at 3.26 Å [cuboctahedron]"}, "lowest_mixture_of_other_formulas": [{"formula": "HfZr3Au2", "space_group": "P4mm", "share_of_atoms": 0.667, "formation_energy_eV_per_atom": -0.456, "structure_is_by_analogy": true}, {"formula": "Hf2Au", "space_group": "I4/mmm", "share_of_atoms": 0.333, "formation_energy_eV_per_atom": -0.461, "structure_is_from": "the Materials Project"}], "energy_above_that_mixture_meV_per_atom": 1}, "structure": {"cell": {"a": 3.261, "c": 11.69}, "sites": [["Hf", "2g", 0, 0, 0.341], ["Zr", "2h", 0.5, 0.5, 0.1629], ["Au", "1a", 0, 0, 0], ["Au", "1d", 0.5, 0.5, 0.5]], "relaxed_in": "r²SCAN", "before_relaxation": {"source": "a calculated one from the Open Quantum Materials Database", "space_group": "P4/mmm", "cell": {"a": 3.276, "c": 11.626}, "sites": [["Hf", "2g", 0, 0, 0.3403], ["Zr", "2h", 0.5, 0.5, 0.1634], ["Au", "1a", 0, 0, 0], ["Au", "1d", 0.5, 0.5, 0.5]]}}, "notes_on_the_results": {"notes": ["The crystal lies 5 meV per atom above another structure of this formula, one from OQMD in space group I4mm. That structure has a formation energy of −0.462 eV per atom and 20.7 Å³ per atom, and is listed with 3 atoms in its primitive cell. On its own mesh of k-points, that structure's gap is zero in r²SCAN.", "No lower state came from starting with parallel spins."]}, "run_times": {"relaxation_and_ground_state": ["The learned potential PET-MAD, first guess at the structure, which DFT may not use (6 atoms): 12 s on 4 vCPUs (AMD EPYC).", "Our DFT code, r²SCAN single point, 5 runs (6 atoms): from 8 s (256 k-points, light settings) to 14 s (726 k-points) on 4 vCPUs (AMD EPYC), summing to 55 s.", "Our DFT code, r²SCAN relaxation (6 atoms, 288 k-points, 5 steps): 15 s on 4 vCPUs (AMD EPYC).", "Our DFT code, r²SCAN single point with band energies (6 atoms, 392 k-points, bands at 164 k-points): 20 s on 4 vCPUs (AMD EPYC).", "Our DFT code, r²SCAN single point with density of states (6 atoms, 243 k-points, 1,944-point k-mesh for the density of states): 14 s on 4 vCPUs (AMD EPYC).", "Our DFT code, r²SCAN+SOC single point with density of states (6 atoms, 243 k-points, 1,944-point k-mesh for the density of states): 22 s on 16 vCPUs (AMD EPYC).", "Together these used 14 vCPU-minutes."]}}